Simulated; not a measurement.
{"formula": "Rb2SnO2", "space_group": "P2_12_12_1", "property": "second-order optical susceptibility", "method": {"name": "r²SCAN perturbation theory to third order, for the electrons at low frequency with the ions held", "program": "The DFT code, with our own scripts for the figures over directions", "known_error": "In our tests on 17 crystals with gaps over 1.5 eV in r²SCAN, a main entry was typically 15% from the one measured with infrared light and at worst 3 times it, in NaNO₂, and small entries were far rougher."}, "notes": ["The response has local fields but no excitons, and keeps r²SCAN's own gap, which is about 2.5 eV on its k-mesh, though a mesh can miss the band edges.", "d is half of χ⁽²⁾, in Voigt's notation with x, y and z along a, b and c. Symmetry, and Kleinman's at low frequency, gives the entries that aren't listed, and all change sign in the inverted crystal.", "A powder's d is Kurtz and Perry's root mean square over orientations, which ignores phase matching. The largest d is a size, without its sign.", "Miller's ratio is the powder's d over the cube of the mean linear susceptibility.", "The values leave out spin–orbit coupling.", "The remaining notes are on the crystal's structure and ground state.", "The gap in r²SCAN is typically 20 to 30% too narrow, by our tests."], "values": {"powder_d_pm_per_V": 1.56, "largest_d_with_pump_and_harmonic_polarised_alike_pm_per_V": 2.13, "light_polarised_for_that_d": "at θ = 55° from z and φ = 45° from x", "d_pm_per_V": {"d14": 1.84}, "refractive_indices_for_light_polarised": {"along a": 1.887, "along b": 1.895, "along c": 1.862}, "miller_ratio_pm_per_V": 0.095}, "structure": {"cell": {"a": 5.776, "b": 7.503, "c": 11.277}, "sites": [["Rb", "4a", -0.0092, 0.107, 0.417], ["Rb", "4a", -0.0055, 0.6443, 0.7615], ["Sn", "4a", -0.0056, 0.6105, 0.4421], ["O", "4a", -0.0171, 0.4169, 0.564], ["O", "4a", 0.1527, 0.8028, 0.5475]], "relaxed_in": "r²SCAN", "starting_structure": "a measured one from the Crystallography Open Database"}, "ground_state": {"method": "r²SCAN", "program": "dft", "energy_above_hull_meV_per_atom": 0, "magnetic_order": "none"}, "run_times": {"this_property": ["r²SCAN DFPT Raman tensors and χ⁽²⁾ with their ground state (20 atoms, 24 k-points, further k-points of its own for the field's response): 48 s on 16 vCPUs (AMD EPYC)."]}}